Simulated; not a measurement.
{"reaction": "[SnF₂(H₂O)₄]²⁺ + 2 e⁻ ⇌ [SnF₂(H₂O)] + 3 H₂O", "what": "Reduction of Sn(IV) with 2 × fluoride, at a net charge of +2, to Sn(II), with no proton", "ligand": {"name": "fluoride", "as_a_neutral_molecule": "HF", "SMILES_without_its_movable_protons,_and_with_its_donors_numbered": "[F-:1]"}, "about": "An equilibrium in water at 25 °C and infinite dilution, of the sort that decides what wet etches, cleans and polishes dissolve and keep in solution. A complex here has one central atom, and is given in its lowest form found, with whatever number of bound waters that has. Ions and ligands are crossed to fill series, so many of these species would really precipitate, polymerise or react further, or form too slowly to be seen, and none of that is considered.", "series": ["Reduction of M(IV) with 2 × fluoride, at a net charge of +2, to M(II), with no proton", "Reduction of Sn(IV) with 2 × L, at a net charge of +2, to Sn(II), with no proton", "Reduction of Sn(IV) with n × fluoride, at a net charge of +2, to Sn(II), with no proton", "Reduction of Sn(IV) with 2 × fluoride, at a net charge of q, to Sn(II), with no proton"], "method": {"solvent": "There are two models of the water, both inside a continuum. The fuller one gives each solute 12 explicit outer waters, beyond any that are bound to its centre. The other has no outer waters. The continuum has no hydrogen bonds, and hydrates small or highly charged ions too weakly, so without outer waters a reaction that neutralises charge is often too favourable by many powers of ten.", "structures": "The learned potential OrbMol-v2, with a cheap continuum and corrections from DFT, searched the number of bound waters, the donors, the protons' places, the shape and the conformation. The lowest forms were then relaxed in B3LYP-D4 by PySCF, in C-PCM water with SMD's radii, with def2-SVP on H to F, def2-TZVP on heavier atoms (less the main groups' f functions), and diffuse functions on N, chalcogens and halogens. They were ranked by their free energy in ωB97M-V, the main method, less 8 kJ/mol for each bound water, which is our estimate of its gain from outer waters. The lowest was given outer waters, as were any close second and any likely form with one or two more bound waters, which may last only among outer ones. The lowest of those was then taken, by that method and the potential's vibrations, or by DFT's own where those were in doubt. It's used in every method. The model with no outer waters uses the form from which that cluster was begun, which needn't be its own lowest. Except under its clusters, a species is described below as it is with no outer waters.", "outer_waters": "The learned potential searched about 250 arrangements of the outer waters on that form, and B3LYP-D4 relaxed the whole of the likeliest cluster in which the solute keeps its protons and ligands. Its vibrations are from one-sided differences of DFT's forces, less the potential's estimate of their anharmonic error. A solute X has the chemical potential of X(H₂O)₁₂, less that of (H₂O)₁₂ at a twelfth of the liquid's concentration. One minimum so stands for the liquid's many arrangements. Bound waters may come off as it relaxes, which leaves more than 12 outer ones, and those further ones are subtracted at water's own chemical potential. The solute's conformation isn't searched again among the waters, so it may keep an inner hydrogen bond that they would really open. A free ligand, or an ion with only water's ligands, usually has the mean of two or three independent searches. Any CCSD(T) value with outer waters is ωB97M-V's, plus what CCSD(T) changes in the reaction without them, in which each proton is for this counted as H₃O⁺ less H₂O. There is none if a species has another form among the waters.", "free_energies": "All methods share the terms for nuclear motion: a rigid rotor with B3LYP-D4's unscaled harmonic vibrations, from differences of its forces, with Grimme's free-rotor entropy for modes under about 100 cm⁻¹. Small imaginary wavenumbers, which waters' nearly free turns often give, count as real. The terms include the spin's multiplicity and the symmetry number, which for a complex and its clusters is that of its donors on the nearest ideal polyhedron, halved if it's chiral and its ligand isn't. A linear complex has the whole molecule's, if that is larger. Other forms, conformers and orbital degeneracy aren't counted. Solutes are at 1 mol/L, and water is the pure liquid.", "energies": "Final energies are single points by PySCF, in the def2-TZVPD basis with density fitting, in SMD's continuum of water at 25 °C, with SMD18's radii for Br and I and at least 2 Å for each metal. Elements past Kr have def2's scalar-relativistic core potentials, and there is no other relativity, no spin–orbit coupling and no counterpoise correction. The second continuum is C-PCM, with 1.2 times the van der Waals radii (1.32 Å for H, and at least 2.4 Å for metals) and no surface tensions. The values in a vacuum are on the same structures. There most ions with two or more negative charges don't bind their last electrons, which only the basis holds in. CCSD(T) is a composite estimate of its basis limit in a vacuum, with ωB97M-V's solvation energy added: Hartree–Fock in quadruple zeta, MP2's correlation extrapolated from triple and quadruple zeta (both by PySCF), and Psi4's DLPNO-CCSD(T) less its local MP2 in triple zeta, with its normal cut-offs, but for a tight one on pairs and looser ones on triples. The bases are jun-cc-pV(n+d)Z for H, B to F and Al to Cl, cc-pwCVnZ for the d block, and aug-cc-pwCVnZ less its highest diffuse shell for the heavier p block, with core potentials from Cu on. The d block's outer cores and the heavier p block's d shells are correlated, and other cores are frozen. On 14 small reactions of ours, the local approximation was 0.014 eV (0.6% of their mean size) from canonical CCSD(T) on average, and at most 0.04 eV (3%), and bound every complex a little too weakly.", "water": "With outer waters, a water molecule's chemical potential is the step from (H₂O)₁₂ to (H₂O)₁₃, by the means of about 16 searches of each. Without them, it's that of one molecule in the continuum, at 55.34 mol/L.", "protons": "With outer waters, the proton's chemical potential is calculated, as the step from (H₂O)₁₂ to H⁺(H₂O)₁₂. Without them it isn't calculated: its hydration free energy is −1112.5 kJ/mol, which Tissandier and colleagues derived from measurements (as given by Kelly, Cramer and Truhlar, J. Phys. Chem. B 111, 408).", "electrons": "The electron is at the standard hydrogen electrode, with H₂ gas at 1 bar calculated in the same method.", "properties": "Charges, spins and Wiberg's bond orders are of ωB97M-V's orbitals in SMD, in intrinsic atomic orbitals that are built on the free atoms' Hartree–Fock orbitals. The frontier levels are that calculation's too, where the lowest empty one is often a diffuse state, and the dipole is about the centre of mass.", "tests": "Of 464 species that were searched again with twice the starts, 13 came out over 14 kJ/mol lower with outer waters, which is 2.5 powers of ten in a constant, and 13 as much higher. The largest fall was 25 kJ/mol. Of 925 searches of outer waters on ions that had several, 1 ended over 25 kJ/mol above their middle one, or the lower of two. Such a stray is left out, but wouldn't be noticed in a complex with a ligand, which nearly always has only one. In 189 reactions with no outer waters, ωB97M-V/def2-QZVPPD was 2.9 kJ/mol from the main method on average (4.2% of their free energies' mean size). In 189 reactions with no outer waters, ωB97M-V by Psi4 was 0.9 kJ/mol from the main method on average (1.3% of their free energies' mean size).", "runs": "The runs below include those on rival forms, whose warnings needn't apply to the forms that are used."}, "results": [{"model": "with 12 outer waters", "equation": "[SnF₂(H₂O)₄]²⁺ + 2 e⁻ ⇌ [SnF₂(H₂O)] + 3 H₂O", "known_error": "Against 76 potentials that were measured, or follow from measured constants, ωB97M-V's values with 12 outer waters were 0.20 V off on average (34% of their mean size), with a mean error of +0.12. The other methods' average misses were: PBE0-D3(BJ) 0.19, r²SCAN-D4 0.31, CCSD(T) 0.08 (on 12). Between like-charged cases that differ only in the ion or the ligand, the 104 changes were off by 35% of their measured mean size, and 96% of the 83 of 0.2 V or more had the right sign. Within one oxidation state, the 46 changes were off by 14% of their measured mean size, and 100% of the 35 of 0.2 V or more had the right sign. The check of ωB97M-V, whose marks were 0.3 V, 50% and 85%, was passed. For the 4 with this ion, the mean error was −0.08. Too few have this case's charges or this ligand to give an error for those.", "scatter": "Independent searches of one solute's outer waters scatter by about 6 kJ/mol, which here is a standard deviation of about 0.04 in the value.", "standard potential against the hydrogen electrode, in V": {"ωB97M-V": 0.12, "PBE0-D3(BJ)": 0.27, "r²SCAN-D4": 0.09, "CCSD(T)": 0.09}, "agreement": "The 4 methods agree in sign, and span 0.18, or 150% of ωB97M-V's value. They share the structures and the model of the water, whose errors aren't in that spread."}, {"model": "with no outer waters", "equation": "[SnF₂(H₂O)₄]²⁺ + 2 e⁻ ⇌ [SnF₂(H₂O)] + 3 H₂O", "known_error": "Against 76 potentials that were measured, or follow from measured constants, ωB97M-V's values with no outer waters were 0.47 V off on average (83% of their mean size), with a mean error of +0.43. The other methods' average misses were: PBE0-D3(BJ) 0.36, r²SCAN-D4 0.27, LC-ωPBE-D3(BJ) 0.44, CCSD(T) 0.29 (on 12). Between like-charged cases that differ only in the ion or the ligand, the 104 changes were off by 29% of their measured mean size, and 99% of the 83 of 0.2 V or more had the right sign. Within one oxidation state, the 46 changes were off by 18% of their measured mean size, and 100% of the 35 of 0.2 V or more had the right sign. The check of ωB97M-V, whose marks were 0.3 V, 50% and 85%, was missed. For the 4 with this ion, the mean error was +0.70. Too few have this case's charges or this ligand to give an error for those.", "standard potential against the hydrogen electrode, in V": {"ωB97M-V": 0.91, "PBE0-D3(BJ)": 0.83, "r²SCAN-D4": 0.71, "LC-ωPBE-D3(BJ)": 0.68, "CCSD(T)": 0.78}, "agreement": "The 5 methods agree in sign, and span 0.23, or 25% of ωB97M-V's value. They share the structures and the model of the water, whose errors aren't in that spread.", "in_another_continuum": {"ωB97M-V in C-PCM": 1.17}}], "free_energy's_parts_kJ_per_mol, with H₂ as the reductant": {"ωB97M-V energy in a vacuum": 1402.6, "ωB97M-V SMD solvation": 794.1, "the protons' cited hydration": -2225.1, "B3LYP-D4 nuclear motion, with spin and symmetry": -148.0, "total with no outer waters": -176.4, "ωB97M-V change to the model with outer waters": 152.7, "total with 12 outer waters": -23.7}, "species": [{"species": "[SnF₂(H₂O)₄]²⁺", "spin": "singlet", "coordination_number": 6, "shape": "octahedral", "opposite_each_other": ["F and F", "H₂O and H₂O", "H₂O and H₂O"], "bonds_to_the_centre": [{"donor": "F", "B3LYP-D4_lengths_Å": [1.941, 1.942], "ωB97M-V_bond_orders": [0.56, 0.56]}, {"donor": "H₂O", "B3LYP-D4_lengths_Å": [2.128, 2.13, 2.131, 2.133], "ωB97M-V_bond_orders": [0.4, 0.4, 0.4, 0.39]}], "ωB97M-V_charges_e": {"Sn": 2.18, "F, on average": -0.62, "H₂O, on average": 0.26}, "most_positive_proton": {"on": "O", "ωB97M-V_charge_e": 0.469, "B3LYP-D4_bond_length_Å": 0.978}, "ωB97M-V_levels_eV": {"highest filled": -13.548, "lowest empty": -0.611}, "ωB97M-V_dipole_D": 3.11, "ωB97M-V_SMD_solvation_energy_kJ_per_mol": -999.4, "CCSD_T1_diagnostic": 0.013, "B3LYP-D4_zero_point_energy_kJ_per_mol": 277.0, "symmetry_number": 8, "searched": {"relaxations by the learned potential": 264, "constitutions ranked by DFT": 12, "forms that DFT began to relax": 6}, "other_forms": [{"form": "[SnF₂(H₂O)₅]²⁺", "spin": "singlet", "shape": "pentagonal bipyramidal", "donors": {"F": 2, "H₂O": 5}, "free_energy_above_it_with_no_outer_waters_kJ_per_mol": {"ωB97M-V": 10.5, "PBE0-D3(BJ)": 15.3, "r²SCAN-D4": 6.6, "LC-ωPBE-D3(BJ)": 19.2}}], "B3LYP-D4_harmonic_wavenumbers_cm⁻¹": "94 105 116 132 132 161 169 176 178 183 195 218 221 377 408 415 420 499 505 520 530 573 623 808 821 827 848 1604 1606 1610 1612 3665 3668 3670 3675 3736 3737 3738 3740", "B3LYP-D4_atoms_Å": "Sn 0.000 0.000 0.000; F -0.204 -1.179 -1.529; F 0.195 1.163 1.544; O 0.471 1.623 -1.300; O -0.467 -1.618 1.301; O 2.068 -0.494 0.124; O -2.085 0.439 -0.052; H 0.286 2.529 -0.982; H -0.292 -2.526 0.984; H -2.546 0.359 -0.910; H 2.668 0.156 0.540; H -2.377 1.277 0.357; H -0.152 -1.566 2.225; H 2.510 -0.820 -0.685; H 0.162 1.572 -2.227", "forms_compared_with_outer_waters": {"about": "Each is from its own search, and as DFT left it. Their free energies are by ωB97M-V and the learned potential's vibrations, and are unsure by about 10 kJ/mol. ", "forms": [{"form": "[SnF₂(H₂O)₄]²⁺", "spin": "singlet", "shape": "octahedral", "donors": {"F": 2, "H₂O": 4}, "free_energy_kJ_per_mol": 0}, {"form": "[SnF₂(H₂O)₅]²⁺", "spin": "singlet", "shape": "pentagonal bipyramidal", "donors": {"F": 2, "H₂O": 5}, "free_energy_kJ_per_mol": 53}]}, "its_clusters_with_outer_waters": [{"hydrogen_bonds_given_to_the_outer_waters": 8, "hydrogen_bonds_taken_from_them": 2, "ωB97M-V_charge_on_them_e": 0.92, "B3LYP-D4_bonds_to_the_centre_Å": {"F": [1.996, 2.001], "H₂O": [2.081, 2.082, 2.085, 2.098]}, "ωB97M-V_chemical_potential_less_that_with_no_outer_waters_kJ_per_mol": -123.2}], "the_first_cluster's_B3LYP-D4_atoms_Å": "Sn 0.000 0.000 0.000; F -0.336 -0.859 -1.775; F 0.325 0.931 1.736; O -0.379 1.815 -0.982; O 0.420 -1.874 0.805; O 2.033 0.253 -0.362; O -1.972 -0.232 0.638; H -0.057 2.677 -0.558; H 1.208 -2.351 0.334; H -2.559 -0.900 0.154; H 2.398 1.207 -0.310; H -2.512 0.641 0.765; H -0.362 -2.538 0.694; H 2.461 -0.256 -1.131; H -1.315 1.965 -1.345; O 3.124 -1.200 -2.196; H 2.771 -1.123 -3.095; H 4.111 -1.102 -2.267; O 0.471 3.983 0.181; H 0.259 4.826 -0.249; H -0.085 3.929 0.998; O -2.790 -0.464 -2.850; H -2.912 -0.683 -3.787; H -1.843 -0.632 -2.650; O 2.223 -3.174 -0.457; H 1.632 -3.814 -0.914; H 2.565 -2.574 -1.158; O 2.901 2.661 -0.098; H 2.104 3.229 0.021; H 3.351 3.009 -0.884; O -2.802 2.092 -1.884; H -2.931 1.221 -2.338; H -2.937 2.777 -2.556; O -3.250 1.958 0.884; H -2.590 2.526 1.347; H -3.225 2.227 -0.059; O 0.249 -4.864 -1.501; H 0.374 -5.822 -1.408; H 0.026 -4.732 -2.436; O -1.123 3.174 2.207; H -1.184 3.506 3.116; H -0.601 2.343 2.251; O -3.424 -1.958 -0.672; H -4.360 -2.018 -0.424; H -3.391 -1.531 -1.563; O 5.808 -0.947 -2.226; H 6.127 -0.107 -2.592; H 6.267 -1.629 -2.742; O -1.414 -3.612 0.362; H -0.948 -4.117 -0.342; H -2.161 -3.153 -0.081"}, {"species": "[SnF₂(H₂O)]", "spin": "singlet", "coordination_number": 3, "shape": "distorted trigonal pyramidal", "bonds_to_the_centre": [{"donor": "F", "B3LYP-D4_lengths_Å": [2.053, 2.053], "ωB97M-V_bond_orders": [0.5, 0.5]}, {"donor": "H₂O", "B3LYP-D4_lengths_Å": [2.37], "ωB97M-V_bond_orders": [0.3]}], "ωB97M-V_charges_e": {"Sn": 1.26, "F, on average": -0.71, "H₂O": 0.16}, "most_positive_proton": {"on": "O", "ωB97M-V_charge_e": 0.437, "B3LYP-D4_bond_length_Å": 0.974}, "ωB97M-V_levels_eV": {"highest filled": -9.903, "lowest empty": 0.668}, "ωB97M-V_dipole_D": 9.49, "ωB97M-V_SMD_solvation_energy_kJ_per_mol": -112.9, "CCSD_T1_diagnostic": 0.0164, "B3LYP-D4_zero_point_energy_kJ_per_mol": 70.2, "symmetry_number": 1, "searched": {"relaxations by the learned potential": 264, "constitutions ranked by DFT": 13, "forms that DFT began to relax": 7}, "other_forms": [{"form": "[SnF₂(H₂O)₂]", "spin": "singlet", "shape": "seesaw", "donors": {"F": 2, "H₂O": 2}, "free_energy_above_it_with_no_outer_waters_kJ_per_mol": {"ωB97M-V": 3.4, "PBE0-D3(BJ)": 4.7, "r²SCAN-D4": 1.5, "LC-ωPBE-D3(BJ)": 6.4}}], "B3LYP-D4_harmonic_wavenumbers_cm⁻¹": "36 126 133 172 244 426 453 463 584 1578 3720 3796", "B3LYP-D4_atoms_Å": "Sn 0.000 0.000 0.000; F 0.136 1.633 -1.237; F -1.456 0.935 1.105; O 1.495 1.235 1.364; H 2.396 1.300 1.000; H 1.605 0.877 2.262", "forms_compared_with_outer_waters": {"about": "Each is from its own search, and as DFT left it. Their free energies are by ωB97M-V and the learned potential's vibrations, and are unsure by about 10 kJ/mol. ", "forms": [{"form": "[SnF₂(H₂O)]", "spin": "singlet", "shape": "trigonal pyramidal", "donors": {"F": 2, "H₂O": 1}, "free_energy_kJ_per_mol": 0}, {"form": "[SnF₂(H₂O)₂]", "spin": "singlet", "shape": "seesaw", "donors": {"F": 2, "H₂O": 2}, "free_energy_kJ_per_mol": 19}]}, "its_clusters_with_outer_waters": [{"hydrogen_bonds_given_to_the_outer_waters": 2, "hydrogen_bonds_taken_from_them": 3, "ωB97M-V_charge_on_them_e": 0.04, "B3LYP-D4_bonds_to_the_centre_Å": {"F": [2.085, 2.102], "H₂O": [2.211]}, "ωB97M-V_chemical_potential_less_that_with_no_outer_waters_kJ_per_mol": -11.8}], "the_first_cluster's_B3LYP-D4_atoms_Å": "Sn 0.000 0.000 0.000; F 0.373 1.422 -1.479; F -1.324 1.348 0.921; O 1.570 1.049 1.151; H 2.486 1.159 0.743; H 1.683 0.874 2.141; O -0.427 3.616 2.074; H -1.125 4.278 1.859; H -0.740 2.767 1.690; O 1.595 4.807 0.631; H 1.869 4.255 -0.140; H 0.887 4.291 1.090; O 3.273 4.582 2.825; H 2.759 4.721 1.994; H 2.614 4.179 3.433; O 1.898 0.727 3.727; H 2.879 0.667 3.841; H 1.656 1.632 4.033; O 5.093 2.724 2.193; H 4.453 3.450 2.448; H 5.967 3.140 2.145; O 3.913 1.491 0.034; H 3.560 2.174 -0.579; H 4.407 1.981 0.733; O 1.180 3.346 4.229; H 0.494 3.489 3.526; H 0.793 3.674 5.054; O -2.170 5.489 1.052; H -2.768 6.083 1.530; H -1.495 6.066 0.609; O 4.644 0.592 3.853; H 5.018 0.771 4.729; H 4.889 1.376 3.301; O 2.340 3.190 -1.484; H 2.467 3.578 -2.363; H 1.591 2.550 -1.569; O -2.891 3.194 -0.448; H -2.355 2.512 0.004; H -2.693 4.019 0.042; O -0.101 6.827 -0.114; H -0.169 6.857 -1.080; H 0.581 6.133 0.077"}], "run_times": ["a search by a learned potential (OrbMol-v2, with a cheap continuum), with single points by B3LYP-D4 in C-PCM water in PySCF, 3 runs (3 to 18 atoms): 18 to 126 s each on 8 vCPUs (AMD EPYC).", "relaxation of the likeliest forms by B3LYP-D4 in C-PCM water, in PySCF (18 atoms): 311 s on 8 vCPUs (AMD EPYC).", "a search by a learned potential (OrbMol-v2, with a cheap continuum), with single points and forces by B3LYP-D4 in C-PCM water in PySCF, 2 runs (12 to 18 atoms): 113 to 149 s each on 8 vCPUs (AMD EPYC, Intel Xeon).", "relaxation of the likeliest forms by B3LYP-D4 in C-PCM water, in PySCF, 3 runs (3 to 12 atoms): 17 to 211 s each on 4 vCPUs (AMD EPYC).", "vibrations by B3LYP-D4 in C-PCM water, in PySCF, 4 runs (2 to 9 atoms): 5 to 154 s each on 4 vCPUs (AMD EPYC, Intel Xeon).", "def2-TZVPD single points in PySCF, in four functionals in SMD water, and in ωB97M-V also in C-PCM and a vacuum, 10 runs (2 to 18 atoms): 5 to 374 s each on 4 vCPUs (AMD EPYC, Intel Xeon).", "vibrations by B3LYP-D4 in C-PCM water, in PySCF, 2 runs (15 to 18 atoms): 181 to 270 s each on 16 vCPUs (AMD EPYC).", "a search of outer waters by a learned potential (OrbMol-v2, with a cheap continuum), 5 runs (42 to 54 atoms): 313 to 1,107 s each on 32 vCPUs (AMD EPYC, Intel Xeon).", "relaxation with outer waters by B3LYP-D4 in C-PCM water, in PySCF, 5 runs (42 to 54 atoms): 444 to 1,410 s each on 16 vCPUs (AMD EPYC, Intel Xeon).", "def2-TZVPD single points in PySCF, in three functionals in SMD water, 5 runs (42 to 54 atoms): 502 to 1,189 s each on 16 vCPUs (AMD EPYC).", "vibrations with outer waters by B3LYP-D4 in C-PCM water, in PySCF, 3 runs (42 to 51 atoms): 1,308 to 1,840 s each on 32 vCPUs (AMD EPYC, Intel Xeon).", "a search for forms with more bound waters by a learned potential (OrbMol-v2, with a cheap continuum), with single points by B3LYP-D4 in C-PCM water in PySCF (12 atoms): 20 s on 8 vCPUs (Intel Xeon).", "relaxation by B3LYP-D4 in C-PCM water, in PySCF (2 atoms): 17 s on 4 vCPUs (AMD EPYC)."]}